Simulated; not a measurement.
{"formula": "CeZnPN", "space_group": "R-3m", "property": "elastic stiffness", "method": {"name": "r²SCAN, from the stresses under strains of about 1% with the atoms relaxed, at 0 K", "program": "dft", "known_error": "In our tests of r²SCAN on semiconductors and insulators without moments, the bulk modulus was typically 6% from the measured one (167 crystals), and the shear modulus 4%, mostly too high (57)."}, "notes": ["The constants are the independent ones, in Voigt's notation, with x along a and y in the plane of a and b.", "The first three moduli are a polycrystal's, as Hill's means of Reuss's and Voigt's bounds, and they give the sound speeds and the Debye temperature. The hydrostatic bulk modulus is a single crystal's, in the limit of zero pressure. The minimum conductivity is Cahill's estimate of what vibrations alone would carry in the same solid fully disordered, at high temperature, and isn't the crystal's.", "An elastically stable crystal can still have unstable vibrations."], "structure": {"cell": {"a": 3.938, "c": 30.756}, "sites": [["Ce", "6c", 0, 0, 0.1209], ["Zn", "6c", 0, 0, 0.3033], ["P", "6c", 0, 0, 0.386], ["N", "6c", 0, 0, 0.1948]], "relaxed_in": "r²SCAN", "starting_structure": "a calculated one, made by putting other elements into a structure from the Materials Project or the Crystallography Open Database and relaxing it with the learned potential PET-OMat"}, "values": {"bulk_modulus_GPa": 105, "shear_modulus_GPa": 56.4, "young_modulus_GPa": 144, "poisson_ratio": 0.27, "elastically_stable": true, "elastic_constants_GPa": {"C11": 196, "C12": 79.3, "C13": 55.7, "C33": 175, "C44": 50.0, "C14": 1.5}, "density_g_per_cm3": 6.04, "hydrostatic_bulk_modulus_GPa": 104, "bulk_modulus_bounds_GPa": [104, 105], "shear_modulus_bounds_GPa": [56.0, 56.9], "universal_anisotropy_index": 0.09, "bulk_over_shear_modulus": 1.86, "young_moduli_along_x_y_z_GPa": [157, 157, 152], "linear_compressibilities_along_x_y_z_per_TPa": [2.84, 2.84, 3.91], "longitudinal_sound_speed_km_per_s": 5.46, "transverse_sound_speed_km_per_s": 3.06, "mean_sound_speed_km_per_s": 3.4, "debye_temperature_K": 392, "minimum_lattice_thermal_conductivity_W_per_m_K": 0.97}, "ground_state": {"method": "r²SCAN", "program": "dft", "energy_above_hull_meV_per_atom": 0, "magnetic_order": "none"}, "notes_on_the_results": {"notes": ["The remaining notes are on the crystal's structure and ground state.", "At its size, the gap in r²SCAN is typically 20 to 40% too narrow, by our tests, and can be under half the real one."]}, "run_times": {"this_property": ["r²SCAN relaxation in a fixed cell for the elastic constants, 5 runs (8 atoms, 432 k-points): from 7 s (5 steps) to 29 s (4 steps) on 16 vCPUs, summing to 1.8 min."]}}